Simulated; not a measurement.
{"formula": "La3B2N4", "space_group": "Immm", "property": "plasma frequency and Fermi velocity", "method": {"name": "r²SCAN", "program": "The DFT code and BoltzTraP2 26.3.1", "known_error": "In our tests on 28 metals, its plasma frequencies missed the measured ones by 13% in the median and were mostly too high, most of all in the magnets Fe and FeSn, at 1.7 and 2.6 times the measured."}, "notes": ["BoltzTraP2 interpolated the bands from 265 irreducible k-points. The sums over the Fermi surface are at 300 K, without spin–orbit coupling. The plasma frequency is Drude's, unscreened. All electrons are taken to have one mean free path λ, which isn't calculated. Correlations that make electrons heavier are left out."], "values": {"plasma_frequency_eV": 2.45, "rms_fermi_velocity_1e5_m_per_s": 5.28, "resistivity_times_mean_free_path_1e-16_ohm_m2": 45.0, "lowest_plasma_frequency_eV": 1.82, "highest_plasma_frequency_eV": 2.94, "resistivity_times_mean_free_path_along_best_axis_1e-16_ohm_m2": 32.5, "resistivity_times_mean_free_path_along_worst_axis_1e-16_ohm_m2": 76.9}, "structure": {"cell": {"a": 3.632, "b": 6.418, "c": 11.003}, "sites": [["La", "2a", 0, 0, 0], ["La", "4j", 0.5, 0, 0.2993], ["B", "4h", 0, 0.1418, 0.5], ["N", "8l", 0, 0.2542, 0.3829]], "relaxed_in": "r²SCAN", "starting_structure": "a calculated one from the Materials Project"}, "ground_state": {"method": "r²SCAN", "program": "dft", "energy_above_hull_meV_per_atom": 0, "magnetic_order": "none"}, "notes_on_the_results": {"notes": ["The plasma frequency is 2.94 eV along a, 2.44 along b and 1.82 along c, with a root mean square of 2.45.", "The resistivity times λ is 32.5 × 10⁻¹⁶ Ω m² along a, 43.6 along b and 76.9 along c, with a harmonic mean of 45.0."]}, "run_times": {"this_property": ["r²SCAN single point with band energies (9 atoms, 432 k-points, bands at 98 k-points): 10 s on 4 vCPUs (AMD EPYC).", "r²SCAN single point with band energies, 2 runs (9 atoms, 432 k-points): 5 s (bands at 320 k-points) and 10 s (bands at 265 k-points) on 16 vCPUs.", "BoltzTraP2, band interpolation and Boltzmann transport, 2 runs (9 atoms, 3 bands): 2 s (98 irreducible k-points) and 2 s (265 irreducible k-points) on 4 vCPUs (AMD EPYC).", "Together these used 4.9 vCPU-minutes."]}}